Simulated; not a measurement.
{"material": "amorphous SiO₂/largely crystalline HfO₂ with an oxide layer of 75% Y and 25% Li", "family": "dipole layers between amorphous silica and largely crystalline hafnia", "design": {"dopant": "Li", "codopant": "Y", "share": 75}, "added_cations_1e14_per_cm2": {"Li": 1.81, "Y": 5.44}, "method": "Learned potentials made this structure. NEP89 quenched the two films, and PET-MAD relaxed them, and then, with every mass set to 25 u, melted the middle of the stack at 5000 K, held it at 3200 K for 4.5 ps, cooled it to 1400 K in 9 ps and then to 100 K, and relaxed it. r²SCAN at 500 eV (PAW, Γ point, dipole correction) then relaxed it for up to 12 steps, towards 0.12 eV/Å. Atoms tagged 0 stayed where the potentials put them, and those tagged 2 moved as one body. The undoped stacks' and crystalline oxides' values were calculated beforehand in the DFT code, with the same PAW files. A threshold shift is the vacuum step of a blank, which is the same stack with a layer of HfO₂, less this stack's.", "check_against_measurements": "This method missed its check: for six elements, differences between mean shifts were 0.32 V off, where 0.25 was allowed and predicting no change gives 0.44. That supports a large change's direction, and not its size. The other quantities are unchecked. No measured shift was compared for Li. Measured with Y alone, in other stacks: −0.14 V for 0.1 nm of its oxide, and −0.22 V for 0.7 nm (Zheng et al., IEEE Transactions on Electron Devices, 2022).", "limits": "There is no silicon channel, gate metal or fixed charge, and the layer was put at the interface by hand. The potentials have no explicit long-range electrostatics. PET-MAD's energies favour large dipoles more than r²SCAN's do, so it probably exaggerates differences between layers. The slab's free faces can set its gap. The melt's height is fixed by an assumed volume for each oxide, which the added thickness mostly repeats.", "note": "This is one small glass. Its step scatters from glass to glass by 0.6 to 1.2 V, depending on the layer, so only the mean of many is a prediction. A state's shares are as the DFT code divides it among the atoms, and another division would give other shares.", "zero_of_the_shifts": "The blank only adds HfO₂ to HfO₂, which should shift nothing, yet its vacuum step lies 0.26 ± 0.05 V from that of the stack with no layer, for an unknown cause. So the zero of these shifts is unsure by about that much, and those from the blank were mostly more negative than the measured ones.", "threshold_shift_of_all_cells_V": {"mean": -0.529, "standard_error": 0.073, "cells": 128, "mean_from_the_stack_with_no_layer": -0.265}, "r2SCAN": {"vacuum_step_hafnia_less_silica_eV": -1.093, "slab_gap_eV": 4.385, "highest_filled_state_shares": {"O": 0.95, "Si": 0.01, "Hf": 0.02, "Y": 0.02, "Li": 0.0}, "lowest_empty_state_shares": {"O": 0.39, "Si": 0.0, "Hf": 0.61, "Y": 0.0, "Li": 0.0}, "threshold_shift_V": -0.184, "largest_force_left_eV_per_angstrom": 0.042, "dopants": {"Li": {"effective_coordination_number": 3.94, "oxygen_bond_angstrom": 2.101, "share_of_its_oxygens_on_Si": 0.78, "share_of_its_oxygens_on_Hf": 0.44}, "Y": {"effective_coordination_number": 5.22, "oxygen_bond_angstrom": 2.245, "share_of_its_oxygens_on_Si": 0.41, "share_of_its_oxygens_on_Hf": 0.69}}, "Si_O_Si_bridges": 41, "oxygens_on_one_Si": 14, "O_O_bonds": 0}, "structure_from_the_learned_potentials": {"cell_angstrom": [10.5, 10.5, 29.0], "elements": "O O O O O O Si O Si Si Si O O O O O Si Si Si O O O O O O Si Si Si O O O Si O O O O Si O O O O Si O O O O Si Si O O Si Si O O Si O O O O O Si Si Si Si O O O Si O O O Si O O Hf O O Hf Hf Hf O O O Hf O O O O Hf O O O Hf O O Hf O O O O Hf O Hf O O Hf O O O O O O Hf Hf Hf O Hf Hf O O O Hf Hf O Hf O O O Hf O Hf O O O O O O O O Hf Hf O O Hf Y Y O Li O O O O Y Y O Y Li O Y O O O", "tags": "010001100100101110101101100111011110100001101111011100001100000110101010222211121121122122122121222111221222211122111111122211121211212121222211111111111111111111", "positions_angstrom": [[2.609, 7.785, 8.34], [10.272, 4.037, 10.48], [5.663, 5.964, 8.557], [4.306, 8.141, 6.392], [8.296, 1.01, 6.229], [5.448, 7.694, 13.396], [0.466, 0.445, 12.253], [8.242, 5.737, 7.552], [5.286, 4.387, 8.491], [8.698, 1.368, 13.955], [10.488, 8.053, 6.506], [6.395, 3.799, 7.482], [7.441, 5.259, 13.474], [2.153, 3.563, 5.772], [5.024, 3.804, 9.967], [2.685, 3.187, 13.854], [3.764, 2.763, 10.229], [8.825, 5.439, 6.066], [1.203, 7.214, 9.108], [3.838, 4.085, 7.829], [6.013, 0.533, 10.717], [4.215, 5.397, 13.444], [0.274, 1.742, 6.062], [0.323, 0.293, 10.639], [4.296, 9.518, 15.507], [6.728, 1.001, 6.559], [0.624, 3.317, 6.306], [4.083, 6.985, 13.974], [7.977, 6.856, 9.745], [7.522, 0.688, 12.948], [6.477, 1.127, 8.187], [5.362, 0.524, 9.208], [3.715, 4.854, 19.953], [8.451, 1.272, 10.409], [7.141, 2.972, 11.738], [6.797, 8.0, 7.576], [0.961, 4.116, 9.423], [1.538, 8.068, 5.988], [9.853, 0.628, 8.256], [2.889, 5.972, 6.317], [6.051, 10.086, 6.135], [3.871, 4.174, 14.463], [4.066, 2.458, 11.803], [4.785, 4.361, 5.412], [1.901, 1.144, 12.334], [1.51, 5.659, 9.246], [7.219, 1.401, 11.458], [3.125, 1.878, 12.979], [9.567, 6.902, 5.768], [8.818, 9.262, 9.912], [3.398, 0.357, 15.434], [9.068, 7.794, 10.517], [9.976, 4.324, 5.736], [4.895, 9.647, 8.457], [7.15, 6.618, 8.369], [6.222, 2.207, 5.575], [9.762, 10.203, 17.747], [0.28, 7.507, 10.531], [7.487, 4.775, 5.303], [0.604, 3.731, 7.86], [3.409, 4.463, 6.295], [5.507, 8.925, 7.138], [6.265, 3.812, 5.861], [9.482, 0.237, 9.764], [2.993, 4.707, 15.707], [0.049, 7.833, 8.158], [2.273, 3.293, 9.988], [2.859, 7.511, 6.757], [8.721, 7.535, 12.072], [9.984, 9.557, 6.157], [9.932, 1.628, 12.844], [9.77, 0.587, 6.65], [8.949, 3.629, 21.683], [1.956, 8.88, 21.69], [7.199, 10.294, 22.168], [3.699, 1.234, 23.697], [0.425, 2.294, 18.872], [0.623, 1.04, 17.099], [0.97, 4.456, 15.354], [5.451, 2.381, 23.271], [0.459, 6.082, 16.319], [5.947, 1.951, 18.749], [3.705, 8.925, 23.648], [8.935, 9.082, 19.433], [0.314, 2.822, 16.184], [1.952, 6.158, 21.88], [7.202, 6.484, 23.692], [2.136, 0.077, 18.217], [7.201, 5.043, 22.167], [1.952, 3.63, 21.686], [0.193, 5.007, 13.609], [5.454, 3.627, 21.684], [3.7, 10.293, 22.172], [7.146, 4.652, 19.964], [8.951, 8.878, 21.686], [5.702, 8.341, 16.365], [0.202, 6.484, 23.695], [5.45, 0.906, 21.883], [7.201, 1.235, 23.693], [7.227, 10.1, 20.046], [0.445, 6.067, 18.29], [5.319, 7.266, 18.222], [8.95, 2.381, 23.268], [3.702, 3.676, 23.642], [2.229, 7.341, 18.454], [1.953, 7.629, 23.272], [1.952, 0.908, 21.882], [0.2, 1.236, 23.695], [3.703, 6.482, 23.693], [0.164, 10.078, 20.141], [3.901, 1.42, 16.56], [9.342, 7.516, 14.557], [0.201, 10.295, 22.171], [3.702, 5.043, 22.166], [7.515, 7.212, 13.794], [8.345, 2.891, 14.362], [4.27, 0.809, 18.386], [1.934, 3.45, 19.599], [1.886, 4.614, 18.012], [10.388, 7.709, 19.272], [4.313, 6.953, 15.639], [5.452, 7.63, 23.268], [1.951, 2.381, 23.27], [0.2, 8.926, 23.646], [5.78, 8.733, 19.628], [3.819, 9.755, 19.972], [7.337, 7.429, 19.932], [8.951, 0.905, 21.88], [1.805, 9.048, 19.485], [5.45, 8.878, 21.684], [5.374, 3.638, 19.525], [7.04, 8.974, 15.002], [5.452, 6.155, 21.878], [8.965, 5.178, 18.029], [7.199, 8.927, 23.643], [6.98, 6.451, 15.995], [7.201, 3.678, 23.644], [5.745, 4.693, 17.765], [0.198, 3.677, 23.642], [0.201, 5.045, 22.168], [8.952, 7.63, 23.271], [8.952, 6.157, 21.881], [0.243, 4.787, 20.033], [7.218, 6.224, 18.285], [9.064, 3.473, 19.458], [9.0, 9.058, 15.982], [0.286, 9.56, 12.982], [5.926, 4.181, 12.505], [3.922, 0.86, 13.934], [2.621, 7.469, 13.559], [1.782, 0.297, 15.572], [4.029, 1.442, 9.327], [9.144, 3.94, 12.364], [7.045, 4.294, 15.469], [9.187, 0.54, 15.213], [3.681, 5.876, 17.561], [5.534, 9.772, 13.802], [3.557, 2.308, 19.554], [0.49, 7.423, 13.121], [5.269, 3.468, 14.715], [7.856, 8.254, 17.7], [5.508, 9.768, 17.877]]}, "structure_after_r2SCAN": {"cell_angstrom": [10.5, 10.5, 29.0], "elements": "O O O O O O Si O Si Si Si O O O O O Si Si Si O O O O O O Si Si Si O O O Si O O O O Si O O O O Si O O O O Si Si O O Si Si O O Si O O O O O Si Si Si Si O O O Si O O O Si O O Hf O O Hf Hf Hf O O O Hf O O O O Hf O O O Hf O O Hf O O O O Hf O Hf O O Hf O O O O O O Hf Hf Hf O Hf Hf O O O Hf Hf O Hf O O O Hf O Hf O O O O O O O O Hf Hf O O Hf Y Y O Li O O O O Y Y O Y Li O Y O O O", "tags": "010001100100101110101101100111011110100001101111011100001100000110101010222211121121122122122121222111221222211122111111122211121211212121222211111111111111111111", "positions_angstrom": [[2.609, 7.785, 8.34], [10.288, 4.076, 10.443], [5.663, 5.964, 8.557], [4.306, 8.141, 6.392], [8.296, 1.01, 6.229], [5.664, 7.659, 13.361], [0.523, 0.331, 12.261], [8.242, 5.737, 7.552], [5.286, 4.387, 8.491], [8.736, 1.318, 13.884], [10.488, 8.053, 6.506], [6.395, 3.799, 7.482], [7.59, 5.187, 13.367], [2.153, 3.563, 5.772], [5.035, 3.791, 9.955], [2.801, 3.144, 13.769], [3.768, 2.754, 10.179], [8.825, 5.439, 6.066], [1.221, 7.204, 9.086], [3.838, 4.085, 7.829], [6.016, 0.529, 10.69], [4.36, 5.369, 13.286], [0.274, 1.742, 6.062], [0.363, 0.172, 10.644], [4.581, 9.488, 15.376], [6.728, 1.001, 6.559], [0.624, 3.317, 6.306], [4.27, 6.954, 13.858], [7.992, 6.834, 9.74], [7.513, 0.67, 12.906], [6.477, 1.127, 8.187], [5.357, 0.524, 9.193], [4.188, 4.765, 19.795], [8.488, 1.213, 10.396], [7.203, 2.958, 11.663], [6.797, 8.0, 7.576], [0.982, 4.125, 9.402], [1.538, 8.068, 5.988], [9.853, 0.628, 8.256], [2.889, 5.972, 6.317], [6.051, 10.086, 6.135], [4.049, 4.124, 14.291], [4.087, 2.397, 11.72], [4.785, 4.361, 5.412], [1.961, 1.029, 12.354], [1.548, 5.653, 9.2], [7.239, 1.39, 11.41], [3.205, 1.8, 12.915], [9.567, 6.902, 5.768], [8.842, 9.216, 9.878], [3.677, 0.317, 15.319], [9.118, 7.756, 10.484], [9.976, 4.324, 5.736], [4.895, 9.647, 8.457], [7.15, 6.618, 8.369], [6.222, 2.207, 5.575], [10.203, 10.128, 17.594], [0.337, 7.49, 10.504], [7.487, 4.775, 5.303], [0.604, 3.731, 7.86], [3.409, 4.463, 6.295], [5.507, 8.925, 7.138], [6.265, 3.812, 5.861], [9.522, 0.184, 9.76], [3.269, 4.638, 15.593], [0.049, 7.833, 8.158], [2.276, 3.289, 9.973], [2.859, 7.511, 6.757], [8.839, 7.482, 12.036], [9.984, 9.557, 6.157], [9.972, 1.517, 12.776], [9.77, 0.587, 6.65], [9.433, 3.53, 21.527], [2.44, 8.781, 21.534], [7.683, 10.195, 22.012], [4.183, 1.135, 23.541], [0.911, 2.203, 18.816], [1.06, 0.981, 17.102], [1.236, 4.345, 15.23], [5.935, 2.282, 23.115], [0.86, 6.022, 16.184], [6.405, 1.852, 18.57], [4.189, 8.826, 23.492], [9.43, 8.962, 19.274], [0.613, 2.733, 16.13], [2.436, 6.059, 21.724], [7.686, 6.386, 23.536], [2.61, -0.033, 18.088], [7.685, 4.945, 22.011], [2.436, 3.531, 21.53], [0.377, 4.91, 13.522], [5.938, 3.528, 21.528], [4.184, 10.194, 22.016], [7.602, 4.555, 19.801], [9.435, 8.779, 21.53], [5.945, 8.261, 16.184], [0.687, 6.385, 23.539], [5.934, 0.808, 21.727], [7.686, 1.136, 23.537], [7.71, 9.978, 19.878], [0.882, 6.009, 18.15], [5.764, 7.192, 18.057], [9.434, 2.282, 23.112], [4.186, 3.577, 23.486], [2.693, 7.258, 18.292], [2.437, 7.53, 23.116], [2.436, 0.809, 21.726], [0.685, 1.137, 23.539], [4.187, 6.384, 23.537], [0.645, 10.004, 19.978], [4.235, 1.374, 16.429], [9.582, 7.342, 14.484], [0.685, 10.196, 22.015], [4.186, 4.945, 22.01], [7.729, 7.122, 13.77], [8.468, 2.856, 14.28], [4.725, 0.715, 18.221], [2.415, 3.39, 19.47], [2.3, 4.545, 17.891], [10.928, 7.623, 19.242], [4.508, 6.896, 15.518], [5.936, 7.531, 23.112], [2.435, 2.282, 23.114], [0.684, 8.827, 23.49], [6.233, 8.652, 19.475], [4.309, 9.685, 19.822], [7.758, 7.325, 19.778], [9.435, 0.806, 21.724], [2.272, 8.937, 19.356], [5.934, 8.779, 21.528], [5.84, 3.532, 19.364], [7.355, 8.894, 14.929], [5.936, 6.057, 21.722], [9.42, 5.102, 17.908], [7.683, 8.828, 23.487], [7.222, 6.39, 15.845], [7.685, 3.579, 23.488], [6.166, 4.573, 17.584], [0.682, 3.578, 23.486], [0.685, 4.946, 22.012], [9.436, 7.531, 23.115], [9.436, 6.058, 21.724], [0.711, 4.713, 19.894], [7.678, 6.16, 18.122], [9.533, 3.41, 19.307], [9.411, 9.024, 15.788], [0.349, 9.467, 13.041], [6.058, 4.198, 12.434], [4.118, 0.832, 13.81], [2.815, 7.453, 13.428], [2.071, 0.247, 15.477], [4.025, 1.444, 9.259], [9.223, 3.912, 12.33], [7.163, 4.204, 15.37], [9.166, 0.508, 15.15], [4.092, 5.764, 17.433], [5.922, 9.812, 13.691], [4.024, 2.225, 19.376], [0.676, 7.29, 13.036], [5.444, 3.398, 14.461], [8.559, 8.018, 17.57], [5.978, 9.675, 17.7]]}, "run_times": ["melt and quench of 2 cells with the learned potential PET-MAD, 64 runs (162 atoms): 1,920 to 5,790 s each on 4 vCPUs (AMD EPYC, Intel Xeon).", "r²SCAN relaxation, 128 runs (162 atoms): 92 to 1,271 s each on 16 vCPUs (AMD EPYC, Intel Xeon).", "HSE06 single point, 4 runs (162 atoms): 438 to 804 s each on 16 vCPUs (AMD EPYC, Intel Xeon)."]}